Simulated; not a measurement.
{"formula": "Ca2PdF6", "space_group": "Cmce", "property": "refractive index and optical absorption", "method": {"name": "r²SCAN by independent particles, moved to HSE06's gap, without excitons, local fields, phonons or spin–orbit coupling", "program": "dft", "known_error": "In our tests on 54 crystals with direct gaps over 1.2 eV, it missed the refractive index measured below the gap by 3% on average, while Abbe numbers were about a quarter too high, and absorption near the edge was often only half the measured."}, "notes": ["If this gap lies between the filled and the empty d levels of Pd, excitations within that shell can absorb light far below it.", "The onsets share the error of HSE06's gap. We have no test on such crystals, and in our tests on nine compounds of Pd, Pt or Ir without moments, none an oxide, fluoride or chloride, HSE06 missed the measured gap by 0.3 eV on average, either way.", "Coordinates of k are in the reciprocal axes of the conventional cell.", "The remaining notes are on the crystal's structure and ground state.", "In our tests on compounds of Rh, Ir, Pd, Pt or Au with oxygen or a halogen, the gap in r²SCAN was typically 30 to 50% narrower than HSE06's, which may itself be too wide."], "caution": "Some of these results are doubtful; see the notes after them.", "structure": {"cell": {"a": 16.101, "b": 5.49, "c": 5.481}, "sites": [["Ca", "8d", 0.3332, 0, 0], ["Pd", "4a", 0, 0, 0], ["F", "8e", 0.25, 0.2357, 0.25], ["F", "16g", 0.0902, 0.1743, 0.8245]], "relaxed_in": "r²SCAN", "starting_structure": "a guess, made by putting other elements into another crystal's structure, and relaxing or resizing it with learned potentials"}, "values": {"refractive_index_at_long_wavelengths": 1.57, "electronic_permittivity": 2.46, "refractive_index_at_589_nm": 1.58, "refractive_index_at_589_nm_by_polarisation": {"along a": 1.62, "along b": 1.56, "along c": 1.56}, "birefringence_at_long_wavelengths": 0.053, "birefringence_at_589_nm": 0.058, "abbe_number": 59, "onset_of_direct_absorption_at_1_per_μm_eV": 4.29, "onset_above_band_gap_eV": 0.51, "onset_of_direct_absorption_at_10_per_μm_eV": 7.08, "direct_absorption_at_589_nm_per_μm": 0, "efficiency_of_an_ideal_solar_cell_0.5_μm_thick_by_direct_absorption_percent": 0.1}, "ground_state": {"method": "r²SCAN", "program": "dft", "energy_above_hull_meV_per_atom": 10, "magnetic_order": "none"}, "notes_on_the_results": {"notes": ["Every transition is moved up by 1.96 eV, which makes the least direct gap 3.83 eV, as in HSE06. The band gap in HSE06 is 3.78 eV, and without phonons nothing is absorbed between the two.", "The transition across r²SCAN's least direct gap, at a point near k = (0, 0.49, 0), is forbidden or nearly so: its Kane energy 2|p|²/m is under 0.01 eV. No transition at that point up to 3.0 eV higher has a mean Kane energy of 1 eV.", "Direct absorption that is under 1 per μm, but can still matter in a thick piece, begins at the least direct gap of 3.83 eV.", "Some polarisation reaches 1 per μm at 3.83 eV, and each has done so by 4.29 eV. But they don't all reach it at once until 6.95 eV. By axis, it is first reached at 3.83 eV along a, 4.28 eV along b and 4.28 eV along c.", "Up to 11 eV, the mean ε₂, smoothed, has peaks of 2.8 at 7.3 eV and 3.0 at 8.8 eV.", "The shift exceeds the gap that it corrects, so the strength of the absorption near the edge is uncertain."]}, "run_times": {"this_property": ["HSE06 single point with band energies (18 atoms, 36 k-points, bands at 6 k-points): 30 s on 16 vCPUs (AMD EPYC).", "r²SCAN single point with independent-particle optics, 2 runs (18 atoms, 75 k-points): 16 s (1 k-point for the optics, 56 empty bands) and 5.6 min (83 empty bands) on 4 vCPUs (AMD EPYC).", "Together these used 31 vCPU-minutes."]}}